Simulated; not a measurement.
{"fragment": "H2", "formula": "H2", "face": "Ir(100)", "about": "Part of a network of reactions for the thermal atomic layer deposition of Ir on itself. The slab was cut from the crystal at rev-vdW-DF2's lattice (a = 3.859 Å), and is 7.7 Å thick, with its lowest 60% of atoms held. In rev-vdW-DF2 its surface energy is 22% above that of the lowest face that was tried, (111). In rev-vdW-DF2's tests of this slab with Cl, CO and an adatom, a finer k-mesh than the energies' moved an energy of adsorption by up to 0.009 eV (0.5%), a wider cell (where the site was the same) by 0.02 eV (0.9%), and more held layers by 0.06 eV (3.3%), where the percentages are of those energies' mean size. This face is as it was cut. A real clean Ir(100) takes on a denser, nearly hexagonal top layer, which many adsorbates undo, and which wasn't calculated.", "method": "Plane-wave PAW DFT. rev-vdW-DF2 made the structures and vibrations, from starts that learned potentials proposed, and r²SCAN+rVV10, optB88-vdW and RPBE are single points on those structures. optB88-vdW is close kin to rev-vdW-DF2, so their agreement shows little, and RPBE has no dispersion, so it binds large fragments too weakly. A star marks what is adsorbed. Each fragment is alone in its cell on a clean face, where a film that grows is crowded and rough. Energies are electronic, with no zero-point energy unless they say so. The slab is Ir80, with its lowest 48 atoms held, in a cell of 1.19 nm² by 25 Å, with a dipole correction. Its k-mesh is 2×2 shifted for structures and 3×3 shifted for energies, which are extrapolated from a Gaussian smearing of 0.2 eV. Each energy had a search for lower electronic states. rev-vdW-DF2's also tested for a magnet, and the other methods have spin only where it found one. Free molecules and solids were relaxed in rev-vdW-DF2 too, in cells and meshes of their own, and each method has one cutoff for them and the slab. Atoms count as bonded within 1.22 times the sum of their covalent radii plus 0.1 Å, and hollows of different stacking aren't told apart. Wavenumbers are with the slab held still, so by the reduced mass the stretch of a bond to one of its atoms is too low, by up to about half where that atom is much the lighter.", "search": "The learned potential PET-MAD relaxed 40 starts, which were made by bringing the free molecule down onto the face, so a form that lies behind a barrier isn't among them. Another learned potential relaxed 48 more starts. DFT relaxed 4 of the proposed structures.", "known_errors": ["Against 9 binding energies of H, O and small molecules on Ru, Rh and Ir, derived from measurements, the mean absolute error was 0.33 eV (29% of the mean size) in rev-vdW-DF2, 0.49 (43%) in r²SCAN+rVV10, 0.33 (29%) in optB88-vdW and 0.29 (25%) in RPBE. In rev-vdW-DF2, all of them were too strong. RPBE's error is mostly that of NH₃ and two alkanes, which it binds too weakly or not at all. In rev-vdW-DF2, 7 differences between them of over 0.2 eV (0.61 on average) were 25% off, and 100% had the right sign. So rev-vdW-DF2 missed our pass mark (0.2 eV and 25%, with differences under 50% off and 85% right in sign). Trends between faces are barely tested. No measured case had a halogen, a precursor or a large ligand, or was on Mo or a compound.", "A random 75 early fragments were searched again, about three times as hard and from another seed. In rev-vdW-DF2 that found a state over 0.1 eV lower (3% of a mean formation energy) in 6 of them, by at most 0.8 eV. The larger ones among them had had about 50 to 65 starts on PET-MAD, where later ones have 112."], "first_starts_that_became_something_else_on_PET-MAD": {"2 H*": 12}, "adsorption_energy_eV": {"reaction": "H2(g) → H2*", "rev-vdW-DF2": -0.05, "r²SCAN+rVV10": -0.07, "optB88-vdW": -0.06, "RPBE": 0.03, "range": "0.10 eV, of values near zero (0.02 eV without RPBE)", "signs": "too near zero to tell"}, "desorption": {"about": "Whole, by detailed balance with an ideal gas, assuming that every collision sticks with no barrier, on 15 sites a nm². It may react sooner. The adsorbate's atoms vibrate harmonically on a rigid slab, with imaginary modes and those under 50 cm⁻¹ raised to that, which understates the entropy of what is loosely bound.", "°C": [200, 300, 400], "rev-vdW-DF2_zero_point_change_on_adsorbing_eV": 0.03, "free_energy_of_adsorption_at_10_Pa_eV": {"rev-vdW-DF2": [0.65, 0.79, 0.92], "r²SCAN+rVV10": [0.64, 0.77, 0.9], "optB88-vdW": [0.64, 0.77, 0.91]}, "log10_rate_constant_per_s": {"rev-vdW-DF2": [11.7, 11.6, 11.6], "r²SCAN+rVV10": [11.5, 11.5, 11.4], "optB88-vdW": [11.5, 11.5, 11.5], "range": [0.2, 0.1, 0.2]}, "unbound_at_this_structure_or_too_weakly_bound_for_a_rate_in": ["RPBE"]}, "in_rev-vdW-DF2": {"bonded": "no bond to the slab", "bonds_to_the_slab_Å": "none, and the nearest contact is 2.91 Å", "own_bonds_Å": {"H1–H2": 0.76}, "bader_charge_e": -0.01, "bader_charges_e": {"H1": 0.0, "H2": -0.01}, "work_function_eV": {"clean": 5.81, "with_it": 5.78}, "largest_move_of_a_slab_atom_Å": 0.0, "wavenumbers_cm-1": "65 99 115 126 140 4215", "structure_Å": "H1 0.00 0.00 3.67; H2 0.00 0.00 2.91"}, "doubts": ["Some of these results are doubtful; see the notes after them."], "notes_on_the_results": {"doubts": ["In DFT 2 of its 4 starts didn't stay whole, and the lowest of those became 2 H*, so this minimum may be a high and short-lived one, whose energy is no guide to how strongly the face binds it."]}, "run_times": ["a search for a fragment's poses with the learned potential PET-MAD (82 atoms): 271 s on 16 vCPUs (Intel Xeon).", "relaxations with a learned potential, and not DFT (82 atoms): 4 s on one shared H100.", "rev-vdW-DF2 relaxation of a slab, 5 runs (80 to 82 atoms): 58 to 356 s each on 16 vCPUs (AMD EPYC, Intel Xeon).", "rev-vdW-DF2 single point on a slab, with a search for lower electronic states, 3 runs (80 to 82 atoms): 29 to 641 s each on 16 vCPUs (AMD EPYC).", "r²SCAN+rVV10 single point on a slab, with a search for lower electronic states, 2 runs (80 to 82 atoms): 193 to 242 s each on 16 vCPUs (AMD EPYC).", "optB88-vdW single point on a slab, with a search for lower electronic states, 2 runs (80 to 82 atoms): 49 to 131 s each on 16 vCPUs (AMD EPYC, Intel Xeon).", "RPBE single point on a slab, with a search for lower electronic states, 2 runs (80 to 82 atoms): 56 s each on 16 vCPUs (AMD EPYC).", "rev-vdW-DF2 force constants of an adsorbate by finite differences in the DFT code (82 atoms): 236 s on 16 vCPUs (AMD EPYC)."]}